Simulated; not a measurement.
{"material": "KTaO₃/SrHf₀.₅Ti₀.₅O₃ on KTaO₃(001)", "family": "junctions of perovskite oxides", "design": {"substrate": "KTaO3", "face": "001", "first": "KTaO3", "second": "SrHf0.5Ti0.5O3"}, "junction": "KTaO₃/SrHf₀.₅Ti₀.₅O₃ on KTaO₃(001)", "structure": "perovskite", "substrate": "KTaO₃", "face": "(001)", "method": {"program": "dft", "version": "0.2.0 for most permittivities and relaxations of superlattices", "settings": "PAW at 520 eV. Each layer is relaxed in r²SCAN as a strained bulk crystal. Its band edges are those of a dielectric-dependent hybrid, which is PBE0 with its share of exact exchange set once to the inverse of the layer's electronic permittivity in r²SCAN. r²SCAN adds the shifts from a finer k-mesh and from spin–orbit coupling. The potentials at the atoms of an r²SCAN superlattice line up the two layers, whose middles are held while the interfaces relax, and the barriers are the mean of its two interfaces'."}, "check_against_measurements": {"summary": "The barrier for holes was compared with five measured junctions (Schafranek et al., 2011; Treske et al., 2015; Baniecki et al., 2017; Kim et al., 2019; Hoffmann et al., 2026), which are too few for a verdict. Two of the five are photoemission values that their authors think 0.3 and 0.4 eV too small, and two more junctions were left out since laboratories disagree. Its mean error was 0.58 eV in a value, more than the measured values' mean size of 0.34 eV, and 0.43 eV in a change between two junctions, which beats predicting no change (0.73 eV) only through one of the five. Two barriers calculated as 1.1 eV were measured as 0.16 and 0.30 eV, and one calculated as −0.54 eV as 0.15 eV. HSE06, which hadn't been chosen beforehand, did better on the same five, with 0.37 eV in a value and 0.16 eV in a change. The barrier for electrons did worse than predicting no change, with a mean error of 1.2 eV on six junctions, whose values were derived from valence offsets and gaps, or from tunnelling fits that their authors call underestimates (Kim et al., 2017 and 2019; Cho et al., 2021). Alloys and the gaps are unchecked.", "properties": {"barrier for holes": {"bar": "missed, with too few cases, an error in a change of 0.43 eV, against a bar of 0.35 and 0.73 for predicting no change, and an error in a value of 0.58 eV, against a bar of 0.17", "least_change_taken_as_resolved": "0.75 eV"}}, "failed": {"barrier for electrons": "an error in a change of 0.83 eV, against a bar of 0.13 and 0.27 for predicting no change"}}, "warnings": "An alloy is one small ordered cell, the interfaces are undoped, and the atoms don't vibrate. Whether a layer could be grown, or would relax its strain, separate or take another structure, is untested. Each bulk layer keeps a centre of inversion, so a ferroelectric is calculated unpolarised. The superlattice's free planes can polarise. In five junctions with a titanate, barring their moves in the plane changed the r²SCAN line-up by up to 0.05 eV. Relaxed in the DFT code's r²SCAN, eleven alloys' lattice constants lay from 0.1% below to 0.8% above the interpolated ones, so an alloy's strains can be out by that much. Two B cations in equal amounts are in rock-salt order, whose gap may be far from a random alloy's. The layers share an AO plane at one interface and a BO₂ plane at the other, and the barriers are the mean of the two. Those planes leave no charge even where the cations' valences differ, so any electron gas is left out.", "definitions": "The barrier for electrons is the second layer's conduction edge less the first's, and that for holes is the first's valence edge less the second's. Of the four methods, the last is the result, and the only one that the check against measurements speaks of. The substrate only sets the lattice in the plane. Strain is positive under tension, against a lattice that in an alloy is interpolated linearly between calculated ones.", "barriers_from_the_first_layer_into_the_second_eV": {"r²SCAN": {"electrons": 0.558, "holes": 0.051}, "HSE06": {"electrons": 0.735, "holes": 0.06}, "dielectric-dependent hybrid": {"electrons": 0.726, "holes": 0.109}, "that hybrid with spin–orbit coupling": {"electrons": 0.85, "holes": 0.111}}, "calculated_alignment": "straddling (type I)", "layers": [{"material": "KTaO₃", "is_an_ordered_model_of_an_alloy": false, "strains_along_the_cell_vectors_in_the_plane_percent": [0.0, 0.0], "principal_strains_in_the_plane_percent": [0.0, 0.0], "strain_along_the_growth_percent": -0.0, "mean_bonds_A": {"Ta–O": 1.995}, "mean_B_O_B_angles_degrees": {"in the plane": 180.0, "across the plane": 180.0}, "electronic_permittivity_r2scan": 4.91, "share_of_exact_exchange": 0.204, "orbitals_of_the_edges_r2scan": {"valence": {"O 2p": 1.0}, "conduction": {"Ta 5d": 1.0}}, "gap_eV": {"r²SCAN": 2.626, "HSE06": 3.579, "dielectric-dependent hybrid": 3.922, "that hybrid with spin–orbit coupling": 3.775}, "structure_before_relaxing_A": {"symbols": ["O", "O", "O", "O", "O", "O", "O", "O", "O", "O", "O", "O", "Ta", "Ta", "Ta", "Ta", "K", "K", "K", "K"], "cell": [[5.643, 0.0, 0.0], [0.0, 5.643, 0.0], [0.0, 0.0, 7.98]], "positions": [[1.269675, 1.551825, -0.19951], [4.091175, 1.269675, 0.19951], [1.551825, 4.373325, -0.19951], [4.373325, 4.091175, 0.19951], [0.282136, 0.0, 1.995], [2.539364, 2.8215, 1.995], [1.269675, 1.551825, 4.18951], [4.091175, 1.269675, 3.79049], [1.551825, 4.373325, 4.18951], [4.373325, 4.091175, 3.79049], [-0.282136, 0.0, 5.985], [3.103636, 2.8215, 5.985], [0.0, 0.0, 0.0], [2.8215, 2.8215, 0.0], [0.0, 0.0, 3.99], [2.8215, 2.8215, 3.99], [2.8215, 0.0, 1.995], [0.0, 2.8215, 1.995], [2.8215, 0.0, 5.985], [0.0, 2.8215, 5.985]]}, "structure_after_relaxing_A": {"symbols": ["O", "O", "O", "O", "O", "O", "O", "O", "O", "O", "O", "O", "Ta", "Ta", "Ta", "Ta", "K", "K", "K", "K"], "cell": [[5.643, 0.0, 0.0], [0.0, 5.643, 0.0], [0.0, 0.0, 7.979833]], "positions": [[1.410542, 1.410984, 7.979311], [4.232042, 1.410516, 0.000522], [1.410958, 4.232484, 7.979311], [4.232458, 4.232016, 0.000522], [0.000791, -5.2e-05, 1.994958], [2.820709, 2.821448, 1.994958], [1.410542, 1.410984, 3.990439], [4.232042, 1.410516, 3.989395], [1.410958, 4.232484, 3.990439], [4.232458, 4.232016, 3.989395], [5.642209, 5.2e-05, 5.984875], [2.822291, 2.821552, 5.984875], [0.0, -0.0, 0.0], [2.8215, 2.8215, 0.0], [0.0, -0.0, 3.989917], [2.8215, 2.8215, 3.989917], [2.821659, -0.000217, 1.994958], [-0.000159, 2.821283, 1.994958], [2.821341, 0.000217, 5.984875], [0.000159, 2.821717, 5.984875]]}}, {"material": "SrHf₀.₅Ti₀.₅O₃", "is_an_ordered_model_of_an_alloy": true, "strains_along_the_cell_vectors_in_the_plane_percent": [-0.16, -0.16], "principal_strains_in_the_plane_percent": [-0.16, -0.16], "strain_along_the_growth_percent": 0.1, "mean_bonds_A": {"Hf–O": 2.068, "Ti–O": 1.964}, "mean_B_O_B_angles_degrees": {"in the plane": 164.5, "across the plane": 163.4}, "electronic_permittivity_r2scan": 4.75, "share_of_exact_exchange": 0.211, "orbitals_of_the_edges_r2scan": {"valence": {"O 2p": 0.992}, "conduction": {"O 2p": 0.02, "Hf 5d": 0.236, "Ti 3d": 0.743}}, "gap_eV": {"r²SCAN": 3.234, "HSE06": 4.374, "dielectric-dependent hybrid": 4.757, "that hybrid with spin–orbit coupling": 4.735}, "structure_before_relaxing_A": {"symbols": ["O", "O", "O", "O", "O", "O", "O", "O", "O", "O", "O", "O", "Hf", "Ti", "Ti", "Hf", "Sr", "Sr", "Sr", "Sr"], "cell": [[5.643, 0.0, 0.0], [0.0, 5.643, 0.0], [0.0, 0.0, 8.000646]], "positions": [[1.269675, 1.551825, -0.20002], [4.091175, 1.269675, 0.20002], [1.551825, 4.373325, -0.20002], [4.373325, 4.091175, 0.20002], [0.282145, 0.0, 2.000162], [2.539355, 2.8215, 2.000162], [1.269675, 1.551825, 4.200343], [4.091175, 1.269675, 3.800304], [1.551825, 4.373325, 4.200343], [4.373325, 4.091175, 3.800304], [-0.282145, 0.0, 6.000485], [3.103645, 2.8215, 6.000485], [0.0, 0.0, 0.0], [2.8215, 2.8215, 0.0], [0.0, 0.0, 4.000323], [2.8215, 2.8215, 4.000323], [2.8215, 0.0, 2.000162], [0.0, 2.8215, 2.000162], [2.8215, 0.0, 6.000485], [0.0, 2.8215, 6.000485]]}, "structure_after_relaxing_A": {"symbols": ["O", "O", "O", "O", "O", "O", "O", "O", "O", "O", "O", "O", "Hf", "Ti", "Ti", "Hf", "Sr", "Sr", "Sr", "Sr"], "cell": [[5.643, 0.0, 0.0], [0.0, 5.643, 0.0], [-0.010603, 0.0, 8.001119]], "positions": [[1.321494, 1.565, 7.787144], [4.075254, 1.327721, 0.213992], [1.557143, 4.315279, 7.787127], [4.310903, 4.078, 0.213975], [0.286569, 0.032356, 2.052132], [2.52963, 2.853856, 1.948428], [1.248453, 1.493779, 4.214551], [4.148296, 1.2565, 3.786584], [1.484102, 4.3865, 4.214534], [4.383944, 4.149221, 3.786568], [5.345828, -0.032356, 5.948987], [3.102768, 2.789144, 6.052691], [0.0, -0.0, -0.0], [2.8215, 2.8215, -0.0], [-0.005301, 0.0, 4.000559], [2.816199, 2.8215, 4.000559], [2.836129, -0.077243, 1.998053], [-0.019931, 2.744257, 2.002506], [2.796268, 0.077243, 6.003065], [0.009328, 2.898743, 5.998613]]}}], "superlattice": {"thicknesses_A": {"KTaO₃": 21.9, "SrHf₀.₅Ti₀.₅O₃": 26.0}, "atoms_held": [1, 3, 6, 8, 11, 14, 17, 20, 23, 26, 29, 31, 34, 36, 39, 42, 45, 48, 51, 53, 56, 59, 63, 66, 70, 73, 76, 79, 82, 85, 89, 92, 95, 98, 102, 105, 108, 111, 115, 118], "structure_before_relaxing_A": {"symbols": ["O", "O", "O", "O", "O", "O", "O", "O", "O", "O", "O", "O", "O", "O", "O", "O", "O", "O", "O", "O", "O", "O", "O", "O", "O", "O", "O", "O", "O", "O", "O", "O", "O", "Ta", "Ta", "Ta", "Ta", "Ta", "Ta", "Ta", "Ta", "Ta", "Ta", "Ta", "K", "K", "K", "K", "K", "K", "K", "K", "K", "K", "K", "O", "O", "O", "O", "O", "O", "O", "O", "O", "O", "O", "O", "O", "O", "O", "O", "O", "O", "O", "O", "O", "O", "O", "O", "O", "O", "O", "O", "O", "O", "O", "O", "O", "O", "O", "O", "O", "O", "O", "Hf", "Hf", "Hf", "Ti", "Ti", "Ti", "Ti", "Ti", "Ti", "Ti", "Hf", "Hf", "Hf", "Sr", "Sr", "Sr", "Sr", "Sr", "Sr", "Sr", "Sr", "Sr", "Sr", "Sr", "Sr", "Sr"], "cell": [[5.643, 0.0, 0.0], [0.0, 5.643, 0.0], [-0.03446, 0.0, 47.948178]], "positions": [[1.376082, 1.410984, 47.947655], [1.410542, 1.410984, 7.979311], [1.410542, 1.410984, 15.959144], [4.232042, 1.410516, 7.980355], [4.232042, 1.410516, 15.960188], [1.376498, 4.232484, 47.947655], [1.410958, 4.232484, 7.979311], [1.410958, 4.232484, 15.959144], [4.232458, 4.232016, 7.980355], [4.232458, 4.232016, 15.960188], [0.000791, 5.642948, 1.994958], [0.000791, 5.642948, 9.974791], [0.000791, 5.642948, 17.954624], [2.820709, 2.821448, 1.994958], [2.820709, 2.821448, 9.974791], [2.820709, 2.821448, 17.954624], [1.410542, 1.410984, 3.990439], [1.410542, 1.410984, 11.970272], [1.410542, 1.410984, 19.950105], [4.232042, 1.410516, 3.989395], [4.232042, 1.410516, 11.969228], [4.232042, 1.410516, 19.949061], [1.410958, 4.232484, 3.990439], [1.410958, 4.232484, 11.970272], [1.410958, 4.232484, 19.950105], [4.232458, 4.232016, 3.989395], [4.232458, 4.232016, 11.969228], [4.232458, 4.232016, 19.949061], [-0.000791, 5.2e-05, 5.984875], [-0.000791, 5.2e-05, 13.964708], [2.822291, 2.821552, 5.984875], [2.822291, 2.821552, 13.964708], [2.822291, 2.821552, 21.944541], [-0.0, -0.0, -0.0], [-0.0, -0.0, 7.979833], [-0.0, -0.0, 15.959666], [2.8215, 2.8215, 7.979833], [2.8215, 2.8215, 15.959666], [-0.0, -0.0, 3.989917], [-0.0, -0.0, 11.96975], [-0.0, -0.0, 19.949583], [2.8215, 2.8215, 3.989917], [2.8215, 2.8215, 11.96975], [2.8215, 2.8215, 19.949583], [2.821659, 5.642783, 1.994958], [2.821659, 5.642783, 9.974791], [2.821659, 5.642783, 17.954624], [-0.000159, 2.821283, 1.994958], [-0.000159, 2.821283, 9.974791], [-0.000159, 2.821283, 17.954624], [2.821341, 0.000217, 5.984875], [2.821341, 0.000217, 13.964708], [0.000159, 2.821717, 5.984875], [0.000159, 2.821717, 13.964708], [0.000159, 2.821717, 21.944541], [1.329446, 1.565, 23.730846], [1.318843, 1.565, 31.731965], [1.30824, 1.565, 39.733084], [4.072603, 1.327721, 24.158813], [4.062, 1.327721, 32.159932], [4.051397, 1.327721, 40.161051], [4.075254, 1.327721, 0.213992], [1.565095, 4.315279, 23.730829], [1.554492, 4.315279, 31.731948], [1.543889, 4.315279, 39.733067], [4.308252, 4.078, 24.158796], [4.297649, 4.078, 32.159915], [4.287046, 4.078, 40.161034], [4.310903, 4.078, 0.213975], [0.283918, 0.032356, 25.996953], [0.273315, 0.032356, 33.998072], [0.262712, 0.032356, 41.999191], [2.526979, 2.853856, 25.893249], [2.516376, 2.853856, 33.894368], [2.505773, 2.853856, 41.895487], [1.245802, 1.493779, 28.159372], [1.235199, 1.493779, 36.160491], [1.224596, 1.493779, 44.16161], [4.145645, 1.2565, 27.731405], [4.135042, 1.2565, 35.732524], [4.124439, 1.2565, 43.733643], [1.481451, 4.3865, 28.159355], [1.470848, 4.3865, 36.160474], [1.460245, 4.3865, 44.161593], [4.381293, 4.149221, 27.731389], [4.37069, 4.149221, 35.732508], [4.360087, 4.149221, 43.733627], [5.35378, 5.610644, 21.892689], [5.343177, 5.610644, 29.893808], [5.332574, 5.610644, 37.894927], [5.321971, 5.610644, 45.896046], [3.100117, 2.789144, 29.997512], [3.089514, 2.789144, 37.998631], [3.078911, 2.789144, 45.99975], [-0.002651, -0.0, 23.944821], [-0.013254, -0.0, 31.94594], [-0.023857, -0.0, 39.947059], [2.818849, 2.8215, 23.944821], [2.808246, 2.8215, 31.94594], [2.797643, 2.8215, 39.947059], [2.8215, 2.8215, 0.0], [-0.007952, -0.0, 27.94538], [-0.018555, -0.0, 35.946499], [-0.029158, -0.0, 43.947618], [2.813548, 2.8215, 27.94538], [2.802945, 2.8215, 35.946499], [2.792342, 2.8215, 43.947618], [2.833478, 5.565757, 25.942874], [2.822875, 5.565757, 33.943993], [2.812272, 5.565757, 41.945112], [5.620418, 2.744257, 25.947327], [5.609815, 2.744257, 33.948446], [5.599212, 2.744257, 41.949565], [2.80422, 0.077243, 21.946767], [2.793617, 0.077243, 29.947886], [2.783014, 0.077243, 37.949005], [2.772411, 0.077243, 45.950124], [0.006677, 2.898743, 29.943434], [-0.003926, 2.898743, 37.944553], [-0.014529, 2.898743, 45.945672]]}, "structure_after_relaxing_A": {"symbols": ["O", "O", "O", "O", "O", "O", "O", "O", "O", "O", "O", "O", "O", "O", "O", "O", "O", "O", "O", "O", "O", "O", "O", "O", "O", "O", "O", "O", "O", "O", "O", "O", "O", "Ta", "Ta", "Ta", "Ta", "Ta", "Ta", "Ta", "Ta", "Ta", "Ta", "Ta", "K", "K", "K", "K", "K", "K", "K", "K", "K", "K", "K", "O", "O", "O", "O", "O", "O", "O", "O", "O", "O", "O", "O", "O", "O", "O", "O", "O", "O", "O", "O", "O", "O", "O", "O", "O", "O", "O", "O", "O", "O", "O", "O", "O", "O", "O", "O", "O", "O", "O", "Hf", "Hf", "Hf", "Ti", "Ti", "Ti", "Ti", "Ti", "Ti", "Ti", "Hf", "Hf", "Hf", "Sr", "Sr", "Sr", "Sr", "Sr", "Sr", "Sr", "Sr", "Sr", "Sr", "Sr", "Sr", "Sr"], "cell": [[5.643, 0.0, 0.0], [0.0, 5.643, 0.0], [-0.03446, 0.0, 47.948178]], "positions": [[1.370309, 1.386946, 47.798471], [1.410542, 1.410984, 7.979311], [1.407483, 1.406837, 15.949724], [4.232042, 1.410516, 7.980355], [4.232382, 1.407629, 15.965492], [1.376567, 4.213369, 47.81298], [1.410958, 4.232484, 7.979311], [1.407475, 4.2307, 15.950623], [4.232458, 4.232016, 7.980355], [4.232281, 4.229988, 15.966288], [0.036659, 5.640933, 1.982627], [0.000791, 5.642948, 9.974791], [0.020666, 5.638985, 17.947882], [2.791278, 2.824855, 1.982805], [2.820709, 2.821448, 9.974791], [2.789134, 2.814662, 17.949321], [1.409102, 1.415457, 3.990012], [1.410542, 1.410984, 11.970272], [1.424541, 1.378808, 20.016345], [4.237456, 1.415566, 3.968483], [4.232042, 1.410516, 11.969228], [4.208071, 1.382058, 19.923418], [1.411258, 4.241377, 3.991936], [1.410958, 4.232484, 11.970272], [1.426724, 4.247816, 20.013236], [4.235316, 4.241749, 3.970165], [4.232458, 4.232016, 11.969228], [4.213141, 4.237773, 19.918014], [-0.004166, 0.002886, 5.981357], [-0.000791, 5.2e-05, 13.964708], [2.827322, 2.823795, 5.982175], [2.822291, 2.821552, 13.964708], [2.908203, 2.819666, 21.907256], [0.001933, 0.072051, 0.019754], [0.0, 0.0, 7.979833], [0.002613, -0.001923, 15.94485], [2.8215, 2.8215, 7.979833], [2.820381, 2.819345, 15.967639], [0.00518, 0.007036, 4.000088], [0.0, 0.0, 11.96975], [0.009277, -0.008636, 19.929841], [2.822465, 2.829681, 3.958087], [2.8215, 2.8215, 11.96975], [2.845907, 2.812585, 19.980495], [2.825257, 5.673622, 1.974758], [2.821659, 5.642783, 9.974791], [2.823333, 5.637649, 17.932464], [0.00765, 2.843374, 1.974238], [-0.000159, 2.821283, 9.974791], [0.003516, 2.81593, 17.946497], [2.82352, 0.003368, 5.979534], [2.821341, 0.000217, 13.964708], [0.000421, 2.824513, 5.979168], [0.000159, 2.821717, 13.964708], [0.006562, 2.806257, 22.003435], [1.533204, 1.370039, 23.841733], [1.318843, 1.565, 31.731965], [1.297128, 1.572452, 39.752552], [4.215849, 1.44915, 24.110281], [4.062, 1.327721, 32.159932], [4.037911, 1.312077, 40.152615], [4.24374, 1.404886, -0.022846], [1.476564, 4.190502, 23.861148], [1.554492, 4.315279, 31.731948], [1.55266, 4.322823, 39.756221], [4.171009, 4.21426, 24.11118], [4.297649, 4.078, 32.159915], [4.299416, 4.063005, 40.156245], [4.213404, 4.22395, -0.011248], [0.235372, 0.026042, 26.010991], [0.273315, 0.032356, 33.998072], [0.21158, 0.033184, 42.01531], [2.582352, 2.812889, 25.906298], [2.516376, 2.853856, 33.894368], [2.544684, 2.846173, 41.909878], [1.226858, 1.515114, 28.148957], [1.235199, 1.493779, 36.160491], [1.153239, 1.552851, 44.123532], [4.121074, 1.230675, 27.766613], [4.135042, 1.2565, 35.732524], [4.068294, 1.197984, 43.835235], [1.507371, 4.408278, 28.142243], [1.470848, 4.3865, 36.160474], [1.520291, 4.451806, 44.110691], [4.410606, 4.119575, 27.753111], [4.37069, 4.149221, 35.732508], [4.409454, 4.099147, 43.82138], [5.509908, 5.630273, 21.882283], [5.352204, 5.604326, 29.898828], [5.332574, 5.610644, 37.894927], [5.460773, 5.59365, 45.958918], [3.09575, 2.788903, 30.004168], [3.089514, 2.789144, 37.998631], [2.930545, 2.80443, 46.02297], [0.008022, -0.017218, 23.965811], [-0.013254, 0.0, 31.94594], [-0.026733, -0.00123, 39.947872], [2.793457, 2.801294, 23.992125], [2.808246, 2.8215, 31.94594], [2.805609, 2.818494, 39.95339], [2.851406, 2.927166, 0.034975], [-0.016951, 0.013097, 27.951792], [-0.018555, 0.0, 35.946499], [-0.005422, -0.009336, 43.959117], [2.819403, 2.833119, 27.960924], [2.802945, 2.8215, 35.946499], [2.785616, 2.811197, 43.972468], [2.819819, 5.611255, 25.924097], [2.822875, 5.565757, 33.943993], [2.81125, 5.558348, 41.967089], [5.623268, 2.782508, 25.921711], [5.609815, 2.744257, 33.948446], [5.605738, 2.739606, 41.971134], [2.835395, -0.021851, 22.032242], [2.793653, 0.084875, 29.946661], [2.783014, 0.077243, 37.949005], [2.799979, 0.056858, 46.008023], [0.008264, 2.907825, 29.940907], [-0.003926, 2.898743, 37.944553], [-0.034935, 2.879955, 46.009358]]}}, "run_times": ["r²SCAN relaxation of a strained layer in the DFT code, 4 runs (20 atoms): 20 to 83 s each on 16 vCPUs (AMD EPYC, Intel Xeon).", "r²SCAN bands and permittivity of a strained layer in the DFT code, 2 runs (20 atoms): 50 to 65 s each on 16 vCPUs (AMD EPYC).", "r²SCAN, HSE06, dielectric-dependent hybrid and spin–orbit levels of a strained layer in the DFT code, 2 runs (20 atoms): 105 to 202 s each on 16 vCPUs (AMD EPYC, Intel Xeon).", "r²SCAN relaxation of the superlattice (120 atoms): 315 s on 16 vCPUs (AMD EPYC)."]}